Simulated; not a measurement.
{"formula": "Ag3UCl8", "space_group": "C222", "property": "magnetic ground state among collinear orders", "method": {"name": "r²SCAN+U (U = 1 eV on uranium)", "program": "dft", "known_error": "On oxides and halides of Ce and uranium we have tested it on only two measured magnets, which are too few to give its error."}, "notes": ["The moments are spins alone, and a site's is that within a sphere whose radius is about 0.4 of its atom's shortest bond.", "A label such as Cl2 counts that element's sites, in the structure's order.", "The values with spin–orbit coupling rest on a further run, with no atom moved and the spins started along c. All the others leave it out. A small change in an actinide's spin doesn't show that the coupling matters little.", "The moments on uranium are the spins alone, without the orbital moment, which opposes the spin and is usually as large or larger. The real moments on uranium, and their order, may be quite different, or they may vanish.", "In our tests on UO₂, CeO₂ and CeF₃, the gap in r²SCAN+U was about 1 to 3 eV too narrow (against the measured gaps in Chen and Kaltsoyannis, J. Phys. Chem. C 126, 11426, 2022; Lukens et al., Chemical Science, 2023; and Itoh et al., Journal of Luminescence, 2009).", "With spin–orbit coupling a gap in r²SCAN+U is usually too narrow, so it needn't be nearer the real one than the gap without."], "caution": "Some of these results are doubtful; see the notes after them.", "values": {"magnetic_order": "antiferromagnetic", "kind_of_order_is_decided_in_this_method": false, "net_moment_μB_per_formula_unit": 0.0, "site_moments_μB": {"U": [1.12, -1.12], "Cl2": [0.05, -0.05], "Cl3": [0.03, -0.03]}, "with_spin_orbit": {"sizes_of_spin_moments_μB": {"U": 1.02}}, "without_it_on_the_same_k_points": {"sizes_of_spin_moments_μB": {"U": 1.12}}, "list_of_orders": [{"order": "the ground state's order (spins opposed in half of the U–U pairs at 6.26 Å and none at 8.79 Å)", "energy_meV_per_magnetic_atom": -0.4}, {"order": "spins opposed in half of the U–U pairs at 6.26 Å and all at 8.79 Å", "energy_meV_per_magnetic_atom": -0.3}, {"order": "spins opposed in all of the U–U pairs at 6.26 Å and none at 8.79 Å", "energy_meV_per_magnetic_atom": -0.1}, {"order": "spins opposed in all of the U–U pairs at 6.26 Å and all at 8.79 Å", "energy_meV_per_magnetic_atom": -0.1}, {"order": "parallel spins", "energy_meV_per_magnetic_atom": 0}]}, "structure": {"cell": {"a": 9.094, "b": 8.599, "c": 8.786}, "sites": [["Ag", "2a", 0, 0, 0], ["Ag", "4k", 0.25, 0.25, 0.8763], ["U", "2d", 0, 0, 0.5], ["Cl", "4g", 0, 0.284, 0], ["Cl", "4h", 0, 0.2884, 0.5], ["Cl", "8l", 0.2004, -0.0027, 0.7073]], "relaxed_in": "r²SCAN+U (U = 1 eV on uranium)", "starting_structure": "a calculated one from the Alexandria database"}, "ground_state": {"method": "r²SCAN+U", "program": "dft", "energy_above_hull_meV_per_atom": 46}, "notes_on_the_results": {"notes": ["By their coarse meshes of k-points, the list's energies can be several meV off.", "The lowest orders that were compared lie within 1 meV per magnetic atom of each other, so in this method the crystal would order only below about 10 K, if at all, unless other pairs of spins couple more strongly.", "The magnetic order is undecided, since the lowest states are too close to rank with confidence. One of them has a net moment of 1.0 μB per formula unit, and the values are for another. Spins are opposed in half of the U–U pairs at 6.26 Å and in all at 8.60 Å. The spins form alternating (110) layers, 6.2 Å apart. With its spins parallel, the net moment is 1.00 μB per formula unit, which counts the spin outside the spheres too.", "This is the lowest state found from seven collinear starts. The list's distances and energies, per U, are from rougher runs with fewer k-points, on the structure relaxed from parallel spins. With the full k-points, and relaxed only where that promised a gain, this state lies 0.4 meV per U below parallel spins. Relaxing this order promised next to no gain, so its structure is the one to which the parallel start relaxed. The list leaves out further states, from 0.0 up.", "The electrons with a U may settle in several states, and this is the lowest that a search found in this cell."]}}